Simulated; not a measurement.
{"formula": "Ca2RhB", "space_group": "R3m", "property": "Bader charges", "method": {"name": "r²SCAN+rVV10, with Bader's analysis of the density", "program": "our DFT code", "known_error": "In our tests on over 100 crystals, our DFT code's and VASP's mean charges of an element differed by 0.01 e in the median, and by about 0.3 e at most, in perchlorates, where our DFT code's match a calculation with all the electrons."}, "notes": ["A Bader charge is not an oxidation state: in a salt it's usually smaller, and in an alloy it also counts how the atoms share the space.", "Our own script averages the atoms' charges, and gives any maximum of the density on a bond between two like atoms of a non-metal or metalloid to those atoms.", "Electrons between the atoms, as in an electride, count as an atom's unless the density has a maximum there."], "caution": "Some of these results are doubtful; see the notes after them.", "values": {"mean_charges_e": {"Ca": null, "Rh": -1.34, "B": -0.4}, "mean_basin_volumes_Å3": {"Ca": 19.7, "Rh": 26.7, "B": 13.3}, "electrons_outside_the_atoms_per_formula_unit": null}, "structure": {"cell": {"a": 3.674, "c": 22.962}, "sites": [["Ca", "3a", 0, 0, 0], ["Ca", "3a", 0, 0, 0.1805], ["Rh", "3a", 0, 0, 0.4234], ["B", "3a", 0, 0, 0.757]], "relaxed_in": "r²SCAN+rVV10", "starting_structure": "a calculated one from the Alexandria database"}, "ground_state": {"method": "r²SCAN+rVV10", "program": "our DFT code", "energy_above_hull_meV_per_atom": 69, "magnetic_order": "none"}, "notes_on_the_results": {"notes": ["The density has maxima away from the nuclei, whose 0.51 electrons per formula unit belong to no atom.", "Some are so faint that a small change of the density could remove them. Ca has +1.12 e with them and about +0.87 without, so its charge is not settled.", "The basins leave out 11% of the cell, where the density is under 0.001 electrons per bohr³ or belongs to no atom."]}, "run_times": {"this_property": ["Our DFT code, r²SCAN+rVV10 single point with Bader charges (4 atoms, 2,700 k-points): 43 s on 4 vCPUs (Intel Xeon)."]}}